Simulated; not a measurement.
{"step": "Ti(CH3)2Cp2* → Ti(CH3)2(Cp)* + (Cp)*", "abbreviations": {"Cp": "cyclopentadienyl, C5H5"}, "face": "C49-TiSi₂(021)", "about": "Part of a network of reactions for the thermal atomic layer deposition of TiSi2 on itself. The slab was cut from the crystal at rev-vdW-DF2's lattice (a = 3.537, b = 13.585, c = 3.572 Å), and is 8.6 Å thick, with its lowest 56% of atoms held and Si outermost. In rev-vdW-DF2 it had the lowest surface energy, by only 0.1%, of 34 endings of 9 low-index faces that aren't polar, each in its smallest cell, at chemical potentials midway between those of the film's equilibria with its two neighbouring solids. In rev-vdW-DF2's tests of this slab with Cl, CO and an adatom, a finer k-mesh than the energies' moved an energy of adsorption by up to 0.010 eV (0.7%), a wider cell (where the site was the same) by 0.01 eV (0.8%), and more held layers by 0.04 eV (3.3%), where the percentages are of those energies' mean size. By rev-vdW-DF2's static energies this ending would take up more Si even at the film's Si-poor limit, so a lone fragment here binds to a face that would probably be partly covered. The solid TiSi2 of a cycle's reactions is the usual form, against which this one's static energy is -0.015 eV an atom in rev-vdW-DF2. The film is taken to be this form of the crystal, though it may grow in another, or be amorphous.", "method": "Plane-wave PAW DFT in our DFT code. rev-vdW-DF2 made the structures and vibrations, from starts that learned potentials proposed, and r²SCAN+rVV10, optB88-vdW and RPBE are single points on those structures. optB88-vdW is close kin to rev-vdW-DF2, so their agreement shows little, and RPBE has no dispersion, so it binds large fragments too weakly. A star marks what is adsorbed. Each fragment is alone in its cell on a clean face, where a film that grows is crowded and rough. Energies are electronic, with no zero-point energy unless they say so. The slab is Ti42Si84, with its lowest 70 atoms held, in a cell of 1.90 nm² by 27.5 Å, with a dipole correction. Its k-mesh is 2×2 shifted for structures and 2×2 shifted for energies, which are extrapolated from a Gaussian smearing of 0.2 eV. Each energy had a search for lower electronic states. rev-vdW-DF2's also tested for a magnet, and the other methods have spin only where it found one. Wavenumbers are with the slab held still, so by the reduced mass the stretch of a bond to one of its atoms is too low, by up to about half where that atom is much the lighter. Reactants and products are each at their lowest found, and apart, from runs that aren't among those timed here. For a metal complex that any cycle doses, a whole silane, H2, O2, O3 and N2O, that is only among the forms in which it lands from the gas. Free molecules and solids were relaxed in rev-vdW-DF2 too, in cells and meshes of their own, and each method has one cutoff for them and the slab. Atoms count as bonded within 1.22 times the sum of their covalent radii plus 0.1 Å, and hollows of different stacking aren't told apart.", "search": "The learned potential PET-MAD began 32 scans, and refined the lowest, which it also tried at 24 other places. Another learned potential climbed from 32 copies of the lowest tops. A second search began from a low pose of Ti(CH3)2Cp2* that DFT had relaxed. DFT tried 2 of the lowest paths, and a lower one may exist. Moves between sites and conformers are taken to be faster than the step. One calculator jumped between all these structures, which is the likely cause of any warning on its trajectory's energy.", "known_errors": ["Against 15 barriers of small molecules on Ru, Rh, Ir and NiAl, derived from measurements (three are those of functionals that match molecular beams, one of them RPBE), the mean absolute error was 0.41 eV (46% of the mean size) in rev-vdW-DF2, 0.50 (55%) in r²SCAN+rVV10, 0.35 (39%) in optB88-vdW and 0.16 (18%) in RPBE. On average rev-vdW-DF2 put the 7 from the gas 0.56 eV (77%) too low, the 5 splittings on the surface 0.29 eV (31%) too low and the 3 recombinations 0.28 eV (22%) too high. In rev-vdW-DF2, 29 differences between them of over 0.2 eV (0.87 on average) were 58% off, and 86% had the right sign. So rev-vdW-DF2 missed our pass mark (0.2 eV and 25%, with differences under 50% off and 85% right in sign). RPBE met it. Trends between faces are barely tested. No measured case had a halogen, a precursor or a large ligand, or was on Mo or a silicide.", "In all 26 whole reactions that were checked against tabulated enthalpies (of metal halides, carbonyls and RuO₄), all four methods put the way from the gaseous precursor to the film too far uphill, by a mean 1.6 to 1.9 eV a molecule (47% to 57% of the mean size). Their spread doesn't show this error, and how it's shared among the steps is unknown.", "A random 162 steps were searched again on PET-MAD alone, about three times as hard and from another seed. In rev-vdW-DF2 its top was over 0.1 eV lower (about 14% of a typical barrier) in 24, and that much higher in 11. Only 10 of the lower ones were converged saddles that lead to the products, and those were at most 0.5 eV lower.", "As a test of the program alone, VASP made r²SCAN+rVV10 single points on the same structures for 1099 steps of smaller fragments without spin. Its barriers differed from our DFT code's by a mean 0.004 eV (0.6% of their mean size), and by at most 0.03."], "outcome": "On the lowest proposed path DFT couldn't converge this step's saddle, so the barrier is only an estimate, which may be too high or too low. The top is no stationary point: DFT relaxed it with its reacting coordinates held where PET-MAD's path was highest, and with springs on any other bond within the adsorbate that was about to part. Its distances from the slab were held too, as a first relaxation slid away from that point or was otherwise unsound. ", "reaction_energy_eV": {"rev-vdW-DF2": -0.01, "r²SCAN+rVV10": -0.02, "optB88-vdW": 0.08, "RPBE": 0.5, "range": "0.52 eV, 341% of their mean size (0.10 eV without RPBE)", "signs": "too near zero to tell"}, "in_rev-vdW-DF2": {"apart": {"Ti(CH3)2Cp2*": "C to 1 Si and 1 Ti; H to 1 Ti", "Ti(CH3)2(Cp)*": "Ti to 2 Si; C to 1 Si", "(Cp)*": "C to 1 Si"}, "at_the_top": {"bonds_to_the_slab_Å": {"C18–Si(s)": [2.01]}, "own_bonds_Å": {"Ti1–C2": 2.12, "Ti1–C6": 2.09, "C10–C12": 1.38, "C12–C14": 1.42, "Ti1–C16": 2.35, "C14–C16": 1.4, "C10–C18": 1.46, "C16–C18": 1.5, "Ti1–C20": 2.38, "Ti1–C22": 2.37, "C20–C22": 1.42, "Ti1–C24": 2.35, "C22–C24": 1.42, "Ti1–C26": 2.36, "C24–C26": 1.42, "Ti1–C28": 2.37, "C20–C28": 1.42, "C26–C28": 1.42}, "bader_charge_e": -0.14, "bader_charges_e": {"Ti1": 1.73, "C2": -0.4, "C6": -0.44, "C10": -0.04, "C12": -0.02, "C14": -0.03, "C16": -0.27, "C18": -0.51, "C20": -0.12, "C22": -0.16, "C24": -0.15, "C26": -0.13, "C28": -0.12}, "work_function_eV": {"clean": 4.95, "with_it": 4.09}, "largest_move_of_a_slab_atom_Å": 0.23, "wavenumbers_cm-1": "16i 37 42 47 53 61 85 115 122 139 147 181 195 203 233 260 273 293 306 309 365 435 475 493 509 553 560 567 596 599 625 728 750 801 805 814 819 822 831 834 876 889 893 907 919 971 1002 1010 1014 1047 1057 1058 1059 1083 1093 1104 1130 1204 1252 1254 1339 1353 1363 1365 1367 1371 1390 1391 1429 1432 1475 2868 2888 2893 2903 2957 2978 2992 3027 3093 3109 3123 3126 3132 3135 3144 3157"}}, "notes": ["Ti(CH3)2Cp2* is taken as it lands from the gas, with no full bond from its Ti to the slab. A form with one may be much lower, and may be the one in which it lands on another face.", "Whatever has over nine atoms other than H is in a wider cell than the rest. Each energy is taken against its own cell's clean slab."], "run_times": ["a search for a fragment's poses with the learned potential PET-MAD (155 atoms): 1,747 s on 16 vCPUs (AMD EPYC).", "a search for a step's saddles with the learned potential PET-MAD, 2 runs (155 atoms): 3,804 to 6,780 s each on 16 vCPUs (AMD EPYC).", "rev-vdW-DF2 search for a saddle and its ends in our DFT code, with the learned potential PET-MAD choosing the steps, 4 runs (155 atoms): 570 to 21,156 s each on 16 vCPUs (AMD EPYC, Intel Xeon).", "rev-vdW-DF2 relaxation of a slab in our DFT code (126 atoms): 64 s on 16 vCPUs (AMD EPYC).", "rev-vdW-DF2 single point on a slab in our DFT code, with a search for lower electronic states, 3 runs (126 to 155 atoms): 142 to 276 s each on 16 vCPUs (AMD EPYC, Intel Xeon).", "r²SCAN+rVV10 single point on a slab in our DFT code, with a search for lower electronic states, 2 runs (126 to 155 atoms): 152 to 318 s each on 16 vCPUs (AMD EPYC, Intel Xeon).", "optB88-vdW single point on a slab in our DFT code, with a search for lower electronic states, 2 runs (126 to 155 atoms): 118 to 140 s each on 16 vCPUs (Intel Xeon).", "RPBE single point on a slab in our DFT code, with a search for lower electronic states, 2 runs (126 to 155 atoms): 38 to 49 s each on 16 vCPUs (AMD EPYC).", "searches for saddles and their ends with a learned potential, and not DFT (155 atoms): 45 s on one shared H100.", "rev-vdW-DF2 relaxation of a held top in our DFT code, with the learned potential PET-MAD choosing the steps, 2 runs (155 atoms): 190 to 390 s each on 16 vCPUs (AMD EPYC, Intel Xeon).", "rev-vdW-DF2 force constants of an adsorbate by finite differences in our DFT code, 5 runs (155 atoms): 1,509 to 3,606 s each on 16 vCPUs (Intel Xeon)."]}